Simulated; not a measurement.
{"material": "amorphous SiO₂/largely crystalline HfO₂ with an oxide layer of 75% Na and 25% Dy", "family": "dipole layers between amorphous silica and largely crystalline hafnia", "design": {"dopant": "Na", "codopant": "Dy", "share": 25}, "added_cations_1e14_per_cm2": {"Dy": 1.81, "Na": 5.44}, "method": "Learned potentials made this structure. NEP89 quenched the two films, and PET-MAD relaxed them, and then, with every mass set to 25 u, melted the middle of the stack at 5000 K, held it at 3200 K for 4.5 ps, cooled it to 1400 K in 9 ps and then to 100 K, and relaxed it. r²SCAN in our DFT code at 500 eV (PAW, Γ point, dipole correction) then relaxed it for up to 12 steps, towards 0.12 eV/Å. Atoms tagged 0 stayed where the potentials put them, and those tagged 2 moved as one body. The undoped stacks' and crystalline oxides' values were calculated beforehand in our DFT code, with the same PAW files. A threshold shift is the vacuum step of a blank, which is the same stack with a layer of HfO₂, less this stack's. The learned potential is poor for open 4f shells, so it melted Y in place of Dy, and only the DFT relaxation tells the two apart. There Dy is trivalent, with its 4f electrons held in the core, so their levels are left out of the gap.", "check_against_measurements": "This method missed its check: for six elements, differences between mean shifts were 0.32 V off, where 0.25 was allowed and predicting no change gives 0.44. That supports a large change's direction, and not its size. The other quantities are unchecked. Measured with Dy alone, in other stacks: about −0.25 V from a 1 nm cap, of which an unknown share reached the interface (Van Elshocht et al., Journal of Vacuum Science and Technology B 27, 209, 2009). No measured shift was compared for Na.", "limits": "There is no silicon channel, gate metal or fixed charge, and the layer was put at the interface by hand. The potentials have no explicit long-range electrostatics. PET-MAD's energies favour large dipoles more than r²SCAN's do, so it probably exaggerates differences between layers. The slab's free faces can set its gap. The melt's height is fixed by an assumed volume for each oxide, which the added thickness mostly repeats.", "note": "This is one small glass. Its step scatters from glass to glass by 0.6 to 1.2 V, depending on the layer, so only the mean of many is a prediction. A state's shares are as our DFT code divides it among the atoms, and another division would give other shares.", "caution": "Some of these results are doubtful; see the notes after them.", "zero_of_the_shifts": "The blank only adds HfO₂ to HfO₂, which should shift nothing, yet its vacuum step lies 0.26 ± 0.05 V from that of the stack with no layer, for an unknown cause. So the zero of these shifts is unsure by about that much, and those from the blank were mostly more negative than the measured ones.", "threshold_shift_of_all_cells_V": {"mean": -1.34, "standard_error": 0.082, "cells": 127, "mean_from_the_stack_with_no_layer": -1.087}, "r2SCAN": {"vacuum_step_hafnia_less_silica_eV": 0.207, "slab_gap_eV": 3.951, "highest_filled_state_shares": {"O": 0.95, "Si": 0.0, "Hf": 0.05, "Na": 0.0, "Dy": 0.0}, "lowest_empty_state_shares": {"O": 0.67, "Si": 0.25, "Hf": 0.01, "Na": 0.07, "Dy": 0.01}, "threshold_shift_V": -1.834, "largest_force_left_eV_per_angstrom": 0.051, "dopants": {"Dy": {"effective_coordination_number": 5.27, "oxygen_bond_angstrom": 2.242, "share_of_its_oxygens_on_Si": 0.73, "share_of_its_oxygens_on_Hf": 0.45}, "Na": {"effective_coordination_number": 4.05, "oxygen_bond_angstrom": 2.414, "share_of_its_oxygens_on_Si": 0.78, "share_of_its_oxygens_on_Hf": 0.39}}, "Si_O_Si_bridges": 41, "oxygens_on_one_Si": 14, "O_O_bonds": 0}, "structure_from_the_learned_potentials": {"cell_angstrom": [10.5, 10.5, 29.0], "elements": "O O O Si O Si Si Si O O O O O O Si O Si Si O O O O O O Si O Si O O Si Si Si O Si O O O Si Si O O O O O O O O Si O O O Si O Si O O O O O O Si O Si O Si O Si O Si O Si O O O O O O O Hf O O O O O O Hf Hf Hf O Hf O Hf O O Hf O O O O O O O O O O Hf O O Hf O O O O Hf O Hf Hf O O O O Hf O Hf O O Hf O O O Hf Hf O O Hf Hf Hf Hf O Hf Hf O O Hf O O Na O Na Dy Na Na Na Na O Dy O O", "tags": "10100011111111100111100011000101010111110011101110101110000000100111000011211211212212221111122212121121122211221111222221211221111121222221222111111111111111", "positions_angstrom": [[7.89, 5.682, 12.913], [4.009, 0.845, 5.966], [2.953, 9.92, 15.325], [4.506, 9.771, 6.081], [3.148, 3.468, 6.433], [2.521, 4.906, 7.029], [3.742, 4.598, 9.832], [9.089, 2.97, 9.43], [5.978, 7.17, 14.065], [8.608, 3.426, 13.806], [5.795, 9.65, 15.427], [10.262, 7.062, 12.69], [0.759, 5.079, 11.209], [6.299, 4.536, 14.699], [6.199, 3.164, 10.824], [4.399, 2.02, 8.326], [7.486, 9.611, 6.272], [4.639, 0.941, 9.58], [6.283, 3.582, 12.37], [3.237, 0.201, 9.883], [9.911, 9.668, 12.885], [7.993, 0.663, 6.131], [10.472, 0.589, 6.515], [8.596, 8.468, 5.858], [6.916, 7.009, 12.798], [5.317, 4.169, 9.913], [9.773, 7.464, 6.414], [3.448, 8.718, 5.369], [9.188, 4.302, 8.543], [4.433, 0.047, 15.247], [3.411, 1.947, 7.028], [7.295, 4.249, 13.468], [0.634, 7.739, 5.524], [10.048, 9.613, 14.528], [2.069, 1.305, 7.686], [6.046, 6.719, 11.473], [1.71, 8.314, 9.891], [9.465, 8.284, 12.12], [1.189, 3.558, 11.073], [7.745, 3.01, 10.344], [2.666, 6.396, 6.321], [0.243, 10.16, 8.911], [9.617, 8.478, 10.504], [2.694, 3.48, 10.354], [2.045, 9.886, 12.035], [9.349, 5.873, 6.341], [5.772, 10.216, 9.705], [2.713, 9.379, 10.726], [1.12, 2.85, 12.506], [8.902, 1.745, 8.409], [5.306, 1.796, 10.808], [9.834, 4.478, 7.054], [3.732, 6.007, 10.655], [7.326, 10.125, 15.92], [10.494, 2.723, 10.206], [1.863, 9.152, 7.21], [10.144, 7.732, 7.99], [6.03, 9.548, 5.499], [9.42, 3.087, 6.249], [0.948, 4.583, 7.203], [9.185, 1.55, 6.809], [3.348, 5.159, 8.387], [4.878, 7.144, 10.493], [7.209, 9.273, 7.835], [2.166, 7.961, 6.095], [7.836, 8.275, 12.401], [0.184, 8.568, 9.303], [7.63, 9.524, 17.367], [1.078, 0.036, 7.571], [4.611, 9.432, 7.678], [5.838, 8.989, 8.633], [5.655, 7.423, 9.021], [0.768, 4.33, 19.787], [0.326, 7.79, 20.005], [1.665, 4.324, 23.578], [3.398, 2.779, 18.943], [0.562, 5.368, 15.027], [4.104, 0.815, 23.628], [4.706, 6.048, 15.202], [8.239, 4.3, 19.203], [1.7, 2.577, 21.622], [0.219, 0.508, 15.03], [1.664, 0.824, 23.575], [6.916, 7.818, 23.579], [0.525, 0.869, 20.02], [5.541, 4.318, 22.105], [0.293, 4.32, 22.103], [8.209, 6.067, 23.203], [3.414, 5.731, 18.962], [7.288, 2.558, 19.556], [3.754, 7.219, 16.52], [1.51, 6.235, 19.363], [5.898, 6.044, 17.949], [4.106, 4.317, 23.629], [5.541, 0.816, 22.106], [9.354, 0.82, 23.631], [0.493, 9.598, 17.646], [1.702, 9.568, 21.621], [5.189, 9.555, 18.306], [9.357, 4.319, 23.628], [3.078, 6.242, 14.201], [8.172, 7.749, 19.247], [9.672, 2.572, 21.813], [4.292, 1.146, 16.492], [7.399, 1.229, 15.763], [8.208, 9.566, 23.204], [9.678, 9.572, 21.815], [4.424, 2.566, 21.815], [7.126, 9.525, 19.324], [5.941, 2.599, 17.949], [6.951, 6.069, 21.619], [9.676, 6.069, 21.809], [2.747, 8.125, 19.295], [4.644, 4.332, 18.317], [5.738, 7.711, 20.012], [1.535, 0.329, 16.598], [8.206, 2.569, 23.206], [4.426, 9.566, 21.813], [6.952, 9.563, 21.622], [6.916, 4.321, 23.575], [1.666, 7.817, 23.572], [4.486, 0.99, 18.499], [1.702, 6.065, 21.616], [1.617, 6.84, 15.61], [1.018, 6.551, 17.494], [4.426, 6.066, 21.812], [0.29, 0.822, 22.105], [5.722, 0.922, 20.039], [2.617, 0.296, 18.509], [5.784, 4.298, 20.018], [1.279, 9.514, 19.487], [1.421, 2.505, 19.245], [9.358, 7.817, 23.625], [8.16, 0.806, 19.374], [0.293, 7.818, 22.1], [5.544, 7.816, 22.106], [2.957, 6.066, 23.201], [2.956, 2.568, 23.204], [4.106, 7.816, 23.629], [7.229, 6.03, 19.531], [2.957, 9.565, 23.203], [6.95, 2.567, 21.623], [6.913, 0.817, 23.575], [4.443, 7.635, 18.418], [0.448, 8.396, 15.109], [4.737, 1.076, 14.03], [0.235, 0.755, 11.507], [8.497, 9.432, 15.002], [2.48, 1.184, 13.288], [5.72, 2.603, 15.6], [9.462, 7.985, 17.352], [2.008, 6.836, 12.029], [9.497, 2.355, 15.699], [5.869, 10.348, 12.377], [4.096, 8.486, 10.98], [10.238, 4.899, 13.185], [4.351, 4.316, 16.315], [0.967, 2.112, 17.337]]}, "structure_after_r2SCAN": {"cell_angstrom": [10.5, 10.5, 29.0], "elements": "O O O Si O Si Si Si O O O O O O Si O Si Si O O O O O O Si O Si O O Si Si Si O Si O O O Si Si O O O O O O O O Si O O O Si O Si O O O O O O Si O Si O Si O Si O Si O Si O O O O O O O Hf O O O O O O Hf Hf Hf O Hf O Hf O O Hf O O O O O O O O O O Hf O O Hf O O O O Hf O Hf Hf O O O O Hf O Hf O O Hf O O O Hf Hf O O Hf Hf Hf Hf O Hf Hf O O Hf O O Na O Na Dy Na Na Na Na O Dy O O", "tags": "10100011111111100111100011000101010111110011101110101110000000100111000011211211212212221111122212121121122211221111222221211221111121222221222111111111111111", "positions_angstrom": [[7.794, 5.718, 13.029], [4.009, 0.845, 5.966], [2.802, 9.997, 15.486], [4.506, 9.771, 6.081], [3.148, 3.468, 6.433], [2.521, 4.906, 7.029], [3.696, 4.62, 9.86], [9.068, 2.974, 9.44], [5.866, 7.23, 14.12], [8.513, 3.477, 13.927], [5.652, 9.756, 15.619], [10.228, 7.077, 12.766], [0.734, 5.073, 11.346], [6.132, 4.556, 14.74], [6.169, 3.183, 10.842], [4.399, 2.02, 8.326], [7.486, 9.611, 6.272], [4.63, 0.945, 9.594], [6.276, 3.597, 12.383], [3.224, 0.209, 9.89], [9.853, 9.682, 13.042], [7.993, 0.663, 6.131], [10.472, 0.589, 6.515], [8.596, 8.468, 5.858], [6.837, 7.051, 12.875], [5.269, 4.184, 9.944], [9.773, 7.464, 6.414], [3.448, 8.718, 5.369], [9.188, 4.302, 8.543], [4.278, 0.137, 15.44], [3.411, 1.947, 7.028], [7.19, 4.274, 13.559], [0.634, 7.739, 5.524], [9.904, 9.66, 14.702], [2.069, 1.305, 7.686], [6.011, 6.762, 11.515], [1.705, 8.316, 9.867], [9.44, 8.316, 12.216], [1.145, 3.554, 11.158], [7.698, 3.024, 10.313], [2.666, 6.396, 6.321], [0.243, 10.16, 8.911], [9.643, 8.533, 10.588], [2.636, 3.521, 10.388], [1.998, 9.857, 12.034], [9.349, 5.873, 6.341], [5.769, 10.233, 9.684], [2.691, 9.381, 10.723], [1.083, 2.788, 12.556], [8.902, 1.745, 8.409], [5.29, 1.803, 10.826], [9.834, 4.478, 7.054], [3.702, 6.038, 10.661], [7.186, 10.23, 16.12], [10.448, 2.746, 10.255], [1.863, 9.152, 7.21], [10.144, 7.732, 7.99], [6.03, 9.548, 5.499], [9.42, 3.087, 6.249], [0.948, 4.583, 7.203], [9.185, 1.55, 6.809], [3.348, 5.159, 8.387], [4.864, 7.165, 10.5], [7.209, 9.273, 7.835], [2.166, 7.961, 6.095], [7.808, 8.284, 12.478], [0.165, 8.577, 9.333], [7.49, 9.606, 17.559], [1.078, 0.036, 7.571], [4.611, 9.432, 7.678], [5.838, 8.989, 8.633], [5.655, 7.423, 9.021], [0.599, 4.43, 19.987], [0.15, 7.893, 20.202], [1.464, 4.432, 23.795], [3.217, 2.902, 19.132], [0.466, 5.397, 15.146], [3.903, 0.922, 23.845], [4.587, 6.147, 15.352], [8.032, 4.408, 19.433], [1.499, 2.685, 21.838], [0.101, 0.539, 15.216], [1.463, 0.932, 23.791], [6.716, 7.926, 23.796], [0.336, 0.974, 20.23], [5.341, 4.426, 22.322], [0.092, 4.428, 22.319], [8.009, 6.175, 23.419], [3.236, 5.843, 19.153], [7.074, 2.675, 19.779], [3.611, 7.302, 16.678], [1.334, 6.335, 19.569], [5.727, 6.155, 18.151], [3.906, 4.424, 23.846], [5.34, 0.924, 22.323], [9.154, 0.927, 23.847], [0.362, 9.69, 17.836], [1.501, 9.676, 21.837], [5.02, 9.67, 18.49], [9.156, 4.426, 23.845], [2.965, 6.298, 14.365], [7.965, 7.863, 19.486], [9.472, 2.679, 22.029], [4.091, 1.236, 16.679], [7.25, 1.34, 15.988], [8.007, 9.674, 23.421], [9.477, 9.68, 22.032], [4.224, 2.674, 22.032], [6.929, 9.639, 19.524], [5.746, 2.705, 18.137], [6.751, 6.177, 21.836], [9.475, 6.177, 22.026], [2.566, 8.23, 19.473], [4.468, 4.451, 18.512], [5.522, 7.805, 20.216], [1.4, 0.441, 16.821], [8.006, 2.676, 23.422], [4.226, 9.673, 22.029], [6.752, 9.671, 21.838], [6.715, 4.428, 23.792], [1.465, 7.925, 23.789], [4.309, 1.114, 18.697], [1.502, 6.173, 21.833], [1.467, 6.885, 15.795], [0.863, 6.602, 17.673], [4.226, 6.174, 22.029], [0.09, 0.93, 22.322], [5.506, 1.036, 20.254], [2.444, 0.419, 18.749], [5.577, 4.405, 20.222], [1.106, 9.62, 19.708], [1.248, 2.602, 19.468], [9.157, 7.925, 23.842], [7.935, 0.921, 19.573], [0.092, 7.926, 22.317], [5.344, 7.924, 22.322], [2.756, 6.174, 23.418], [2.756, 2.676, 23.42], [3.906, 7.924, 23.846], [7.026, 6.145, 19.76], [2.757, 9.673, 23.42], [6.749, 2.675, 21.839], [6.712, 0.925, 23.792], [4.264, 7.742, 18.606], [0.24, 8.401, 15.287], [4.596, 1.182, 14.233], [0.18, 0.758, 11.613], [8.33, 9.568, 15.132], [2.345, 1.096, 13.45], [5.554, 2.699, 15.808], [9.313, 8.075, 17.62], [2.005, 6.848, 12.192], [9.369, 2.431, 15.881], [5.864, 10.541, 12.65], [4.08, 8.508, 10.963], [10.148, 4.938, 13.292], [4.24, 4.442, 16.484], [0.793, 2.204, 17.546]]}, "notes_on_the_results": {"known_limit": "Where our DFT code holds a lanthanide's 4f shell in the core, it uses pslibrary's PAW files with an added f projector. That projector was set by agreement with VASP, so a repeat in VASP isn't wholly independent. "}, "run_times": ["melt and quench of 2 cells with the learned potential PET-MAD, 64 runs (158 atoms): 2,603 to 5,170 s each on 4 vCPUs (AMD EPYC, Intel Xeon).", "r²SCAN relaxation in our DFT code, 127 runs (158 atoms): 119 to 779 s each on 16 vCPUs (AMD EPYC, Intel Xeon).", "HSE06 single point in our DFT code, 4 runs (158 atoms): 431 to 1,361 s each on 16 vCPUs (AMD EPYC, Intel Xeon)."]}